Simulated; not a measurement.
{"material": "amorphous Ga₁₇Se₈₃", "family": "selector and phase-change alloys", "design": {"base": "Se", "second": "Ga", "second_percent": 17, "third": null, "third_percent": 0, "fourth": null, "fourth_percent": 0}, "nominal_atomic_percent": {"Ga": 17.0, "Se": 83.0}, "method": "One cell of this glass. A learned potential (a NEP) made a melt of about 100 atoms at 1400 K. The DFT code then cooled it on r²SCAN+rVV10's own forces, from 1200 to 300 K at 14 K/ps under 0.3 GPa, at Γ, with large-core PAW datasets, a cutoff of 300 eV, a smearing of 0.15 eV, steps of 10 fs and a loose convergence of the electrons. It then relaxed the atoms and the volume at 0 K, with its usual datasets. One cell's values scatter about the glass's. The load was chosen to bring six trial glasses near their measured densities when a learned potential cooled them. So fast a quench leaves more disorder than a real glass has, and the composition may really crystallise or unmix. The DFT code calculated the cells in r²SCAN+rVV10 at Γ, without spin. A cell counts as relaxed if no force is over 0.15 eV/Å. A learned potential proposes how the ions follow a strain or a field, and directions in which it slides are pinned. That can leave one cell's modulus a fifth too high. The moduli are Voigt's averages, an upper bound. Neighbours are counted within 0.4 Å of the sum of their covalent radii but not across four-membered rings, and their means are over the atoms. The mean bond length averages each kind of bond's median. The formation energy is from the elements' crystals, in the same build and at the same cutoff but on their own k-meshes, with no correction. The electrons' responses are plain r²SCAN's. ε∞ and the Born charges are by perturbation theory, on a shifted 2×2×2 mesh. The spectrum is the DFT code's, of independent electrons on a 2×2×2 mesh, with the empty bands raised by HSE06's shift. Tauc's line is fitted where α is 100,000 to 400,000 per cm. The index is at 1550 nm, from that spectrum alone. The index leaves out the defects' absorption, below the Tauc gap or under 0.25 eV in r²SCAN. From that cut up to the foot of the range of Tauc's fit, or to 0.2 eV above the cut if that is higher, ε₂ is capped by a curve of Tauc's form, (1 − cut/E)², which is scaled to meet the spectrum there, so that ε₂ falls to zero with no step. That shape is a choice. The cut, and the share of ε₂ that the cap keeps, are the whole glass's. A nearly gapless cell's index can be a fifth from the others'. In plain r²SCAN this cell's gap is 0.98 eV at Γ, but 0.90 eV on the spectrum's mesh, so a gap at Γ overstates its band gap.", "check_against_measurements": "None of these values has been checked against measurements.", "atoms_in_the_cell": {"Ga": 18, "Se": 85}, "density_g_per_cm3": 4.372, "youngs_modulus_gpa": null, "mean_coordination": 2.544, "mean_bond_length_angstrom": 2.392, "formation_energy_ev_per_atom": -0.191, "static_dielectric_constant": 11.362, "refractive_index": 2.67, "tauc_gap_ev": null, "bulk_modulus_gpa": null, "shear_modulus_gpa": null, "electronic_dielectric_constant": 7.32, "hse06_gap_between_levels_at_gamma_ev": 1.431, "failures": [], "structure_relaxed_by_dft": {"cubic_cell_side_angstrom": 14.465, "positions_angstrom": {"Ga": [[11.186, 9.089, 3.435], [1.23, 5.909, 12.977], [5.64, 1.401, 8.549], [6.519, 4.86, 4.029], [12.589, 13.302, 12.351], [3.829, 11.073, 0.869], [2.478, 11.189, 8.037], [3.121, 0.121, 0.636], [9.309, 12.154, 3.849], [4.354, 3.065, 2.586], [2.932, 14.443, 7.108], [3.047, 8.581, 10.079], [3.557, 3.661, 13.68], [6.128, 5.935, 1.101], [5.025, 7.376, 12.769], [4.448, 1.638, 5.117], [12.226, 11.708, 1.121], [0.972, 12.74, 1.657]], "Se": [[7.567, 1.096, 7.188], [4.01, 6.675, 8.952], [13.797, 6.687, 2.368], [2.747, 13.507, 9.302], [10.86, 0.923, 6.981], [7.877, 2.55, 13.393], [11.266, 4.407, 0.522], [0.951, 11.705, 6.256], [6.649, 5.01, 6.392], [2.733, 2.666, 11.63], [8.077, 5.35, 2.282], [1.654, 9.379, 3.813], [11.98, 13.861, 0.066], [11.84, 7.736, 1.576], [3.719, 2.287, 7.361], [12.18, 7.332, 6.296], [10.123, 10.759, 2.027], [13.23, 3.632, 5.16], [1.669, 6.027, 5.464], [0.809, 0.431, 0.678], [6.655, 8.129, 11.202], [8.82, 14.313, 2.879], [6.855, 13.415, 6.557], [13.535, 7.017, 10.546], [12.731, 9.99, 13.931], [2.7, 7.88, 12.468], [7.944, 13.643, 13.672], [10.361, 12.067, 11.36], [6.575, 7.323, 6.869], [4.735, 10.467, 7.758], [10.691, 3.119, 7.807], [13.64, 3.003, 2.929], [8.771, 7.952, 6.971], [13.503, 13.397, 8.9], [4.431, 5.492, 2.799], [9.285, 7.801, 4.561], [1.551, 12.167, 12.473], [4.917, 10.157, 10.112], [9.649, 0.917, 13.567], [0.56, 6.152, 7.531], [11.458, 2.687, 2.092], [6.055, 8.328, 0.386], [8.279, 6.928, 12.663], [1.317, 13.918, 5.473], [13.515, 11.101, 11.981], [9.867, 2.799, 10.007], [6.015, 3.29, 10.166], [3.774, 13.464, 12.949], [6.402, 1.575, 11.847], [2.936, 7.974, 5.277], [6.36, 2.37, 3.886], [11.043, 12.592, 5.455], [11.337, 6.532, 9.966], [11.643, 5.378, 5.085], [8.926, 11.421, 13.122], [2.226, 5.182, 8.914], [4.669, 13.645, 5.527], [13.177, 0.477, 7.178], [5.243, 11.725, 13.521], [4.725, 1.945, 0.485], [10.341, 8.627, 10.264], [1.501, 10.907, 14.446], [8.753, 11.505, 8.203], [5.591, 5.037, 13.331], [2.55, 2.206, 3.819], [5.091, 13.846, 9.729], [8.195, 4.358, 10.152], [10.751, 10.959, 7.093], [7.362, 10.985, 4.672], [13.41, 0.416, 10.81], [0.801, 3.99, 11.349], [11.713, 3.272, 12.949], [9.958, 8.561, 12.619], [9.201, 13.268, 9.696], [13.509, 6.784, 12.924], [7.424, 8.898, 3.592], [13.696, 11.934, 3.003], [7.166, 13.465, 1.521], [4.324, 9.014, 1.932], [1.218, 8.002, 1.933], [12.926, 9.187, 5.047], [13.945, 2.655, 13.058], [1.95, 4.825, 0.449], [3.398, 12.899, 2.395], [1.135, 9.701, 9.274]]}}, "notes_on_the_results": {"why_null": "Values of tauc_gap_ev that aren't known to be sound are left out. Values of youngs_modulus_gpa, bulk_modulus_gpa and shear_modulus_gpa that aren't known to be sound are left out."}, "run_times": ["melt and quench on a learned NEP in LAMMPS, and an anneal on PET-MAD-S 1.6, of which only 4 hot melts are used here, 6 runs (97 to 104 atoms): 668 to 908 s each on 4 vCPUs (AMD EPYC, Intel Xeon).", "r²SCAN+rVV10 dynamics in the DFT code, for one of a quench's four stages, 16 runs (97 to 104 atoms): 187 to 260 s each on one H100.", "r²SCAN+rVV10 relaxation, 4 runs (97 to 104 atoms): 235 to 684 s each on 8 vCPUs (Intel Xeon).", "r²SCAN optical spectrum and HSE06 levels in the DFT code, 4 runs (97 to 104 atoms): 341 to 524 s each on 16 vCPUs (Intel Xeon).", "r²SCAN+rVV10 elastic constants in the DFT code, with the ions' moves proposed by the learned potential PET-MAD-S 1.6, 4 runs (97 to 104 atoms): 179 to 290 s each on 16 vCPUs (AMD EPYC).", "r²SCAN response to a field in the DFT code, 3 runs (97 to 103 atoms): 21 to 23 s each on one H100.", "r²SCAN+rVV10 force constants in the DFT code, along moves proposed by the learned potential PET-MAD-S 1.6, 3 runs (97 to 103 atoms): 133 to 192 s each on 16 vCPUs (AMD EPYC)."]}